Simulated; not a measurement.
{"formula": "Sr5Bi2O2", "space_group": "P4/mmm", "property": "refractive index and optical absorption", "method": {"name": "r²SCAN with spin–orbit coupling, by independent particles, with the shift that would give HSE06's gap without the coupling, and without excitons, local fields or phonons", "program": "dft", "known_error": "In our tests it missed 15 measured gaps of compounds of Tl, Pb or Bi by 0.4 eV on average, mostly too low, and eight refractive indices were 4% too high."}, "notes": ["Each transition is smeared by 0.1 eV, which limits how well an onset is placed.", "The remaining notes are on the crystal's structure and ground state.", "The ground state's two gaps alone don't show whether spin–orbit coupling has inverted the bands.", "Without spin–orbit coupling, the gap in r²SCAN+rVV10 of a compound of Pb, Bi or Po can be far wider than the real one, as it is in PbTe and Bi₂Te₃.", "With spin–orbit coupling a gap in r²SCAN+rVV10 is usually too narrow, unless the bands are inverted, so it needn't be nearer the real one than the gap without."], "structure": {"cell": {"a": 5.063, "c": 10.015}, "sites": [["Sr", "1a", 0, 0, 0], ["Sr", "4i", 0, 0.5, 0.2794], ["Bi", "1c", 0.5, 0.5, 0], ["Bi", "1d", 0.5, 0.5, 0.5], ["O", "2g", 0, 0, 0.2404]], "relaxed_in": "r²SCAN+rVV10", "starting_structure": "a calculated one from the Alexandria database"}, "values": {"refractive_index_at_long_wavelengths": 2.81, "electronic_permittivity": 7.9, "refractive_index_at_589_nm": 2.99, "refractive_index_at_589_nm_by_polarisation": {"across c": 2.98, "along c": 3.01}, "birefringence_at_long_wavelengths": 0.297, "birefringence_at_589_nm": 0.035, "abbe_number": null, "onset_of_direct_absorption_at_1_per_μm_eV": 0.86, "onset_above_band_gap_eV": 0.18, "onset_of_direct_absorption_at_10_per_μm_eV": 1.83, "direct_absorption_at_589_nm_per_μm": 13, "efficiency_of_an_ideal_solar_cell_0.5_μm_thick_by_direct_absorption_percent": 19.5}, "ground_state": {"method": "r²SCAN+rVV10", "program": "dft", "energy_above_hull_meV_per_atom": 61, "magnetic_order": "none"}, "notes_on_the_results": {"notes": ["Every transition is moved up by 0.21 eV, which without the coupling would make the least direct gap 1.19 eV, as in HSE06. The coupling narrows r²SCAN's least direct gap by 0.51 eV, to 0.47 eV, which the shift makes 0.68 eV. It narrows r²SCAN's band gap by 0.51 eV, and the same change turns the 1.19 eV in HSE06 into 0.68 eV.", "Some polarisation reaches 1 per μm at 0.80 eV, and at 1.18 eV all of them do, a spread of 0.37 eV. By axis, it is first reached at 1.18 eV across c and 0.80 eV along c.", "Up to 8 eV, the mean ε₂, smoothed, has a peak of 10 at 3.7 eV.", "Light of 589 nm lies above the direct gap, so the index there is the real part of a complex one, which we haven't tested and which can change fast with the wavelength. The mean index doesn't rise from 656 nm to 486, where it is 2.98 and 2.89, so it has no Abbe number.", "Sunlight (AM1.5G) offers 61.1 mA/cm² above the band gap of 0.68 eV, of which a film 500 nm thick on a mirror, with no reflection at its front, absorbs 52.8. With only the radiative loss of a perfect absorber with that gap, a film's efficiency would be 19.5%.", "Without the coupling, by the same functional and shift, absorption would reach 1 per μm at 1.40 eV, which is 0.21 eV above its band gap of 1.19 eV; the spread between polarisations would be 0.26 eV; at 589 nm the absorption would be 12 per μm and the index 3.15; a film's efficiency would be 27.5%."]}, "run_times": {"this_property": ["r²SCAN single point, 2 runs (9 atoms): 6 s (75 k-points) and 7 s (144 k-points) on 4 vCPUs (AMD EPYC).", "r²SCAN single point with band energies, 2 runs (9 atoms, 100 k-points): 7 s (bands at 3 k-points) and 15 s (bands at 70 k-points) on 4 vCPUs (AMD EPYC).", "HSE06 single point (9 atoms, 64 k-points): 14 s on 16 vCPUs (AMD EPYC).", "r²SCAN+SOC single point with band energies (9 atoms, 64 k-points, with a search for the band edges over many further k-points): 10 s on 16 vCPUs (AMD EPYC).", "r²SCAN+SOC ground state and band symmetries (9 atoms, 144 k-points): 35 s on 16 vCPUs (AMD EPYC).", "r²SCAN+SOC single point with independent-particle optics (9 atoms, 108 k-points, 6,912-point k-mesh for the optics, 142 empty bands): 18 min on 32 vCPUs (AMD EPYC).", "r²SCAN single point with independent-particle optics (9 atoms, 108 k-points, 6,912-point k-mesh for the optics, 71 empty bands): 1.9 min on 16 vCPUs (AMD EPYC).", "r²SCAN single point with independent-particle optics (9 atoms, 128 k-points, 71 empty bands): 2.6 min on 4 vCPUs (AMD EPYC).", "Together these used 11 vCPU-hours."]}}